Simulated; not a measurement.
{"formula": "BiGaAsO6", "space_group": "P-31c", "property": "orbital make-up of the electronic states", "method": {"name": "r²SCAN, with Löwdin's projections of the states", "program": "our DFT code", "known_error": "In our tests on 61 crystals, our DFT code and VASP agreed within 0.05 eV on a centre and 1 point on a share nine times in ten, but another choice of orbitals often changes a share by 10 to 60% of itself, and typically moves a centre by 0.1 eV, or by 0.3 for an early metal's d and 0.7 for a metal's p."}, "notes": ["Our DFT code projects the states on free atoms' orbitals, made orthogonal by Löwdin's method, and our own script averages over energy, so counts and shares are approximate.", "A shell's centre is the mean energy of the middle 80% of its filled states, over all its element's atoms, and its marks are the means around their 10% and 90% points. Its count includes its share of the bonds, so a formally empty shell has one too.", "What a shell has below the lowest energy that is counted, as in the 2s bands of N, O and F, is left out, so its count can be short.", "Densities of states are of both spins, and are converged to about 5%, except beside narrow peaks and in dips. Those at the Fermi level are averaged over about 0.1 eV, so beside a steep edge they take in its tail.", "The rest of the states lies in shells that aren't named, such as most elements' outer s, or in no orbital, as between the atoms.", "These states are calculated without spin–orbit coupling, which would split Bi 6p."], "caution": "The crystal's structure or ground state is in some doubt; see the notes after the results.", "structure": {"cell": {"a": 5.019, "c": 9.413}, "sites": [["Bi", "2b", 0, 0, 0], ["Ga", "2c", "1/3", "2/3", 0.25], ["As", "2d", "2/3", "1/3", 0.25], ["O", "12i", 0.0184, 0.3771, 0.641]], "relaxed_in": "r²SCAN", "starting_structure": "a calculated one from the Alexandria database"}, "values": {"filled_shells": {"Bi 6s": {"electrons_per_atom": 1.6, "centre_eV": -8.76, "lower_mark_eV": -11.1, "upper_mark_eV": -1.1}, "Bi 6p": {"electrons_per_atom": 1.2, "centre_eV": -4.78, "lower_mark_eV": -7.3, "upper_mark_eV": -2.7}, "Ga 4s": {"electrons_per_atom": 0.5, "centre_eV": -6.59, "lower_mark_eV": -9.1, "upper_mark_eV": -4.7}, "Ga 4p": {"electrons_per_atom": 0.7, "centre_eV": -4.48, "lower_mark_eV": -6.6, "upper_mark_eV": -2.5}, "As 4s": {"electrons_per_atom": 0.7, "centre_eV": -9.91, "lower_mark_eV": -11.2, "upper_mark_eV": -7.8}, "As 4p": {"electrons_per_atom": 1.1, "centre_eV": -5.89, "lower_mark_eV": -6.9, "upper_mark_eV": -4.0}, "O 2p": {"electrons_per_atom": 4.9, "centre_eV": -3.27, "lower_mark_eV": -7.0, "upper_mark_eV": -1.2}}, "states_at_the_fermi_level_per_eV_per_atom": 0.22, "mean_states_per_eV_per_atom_in_ranges_from_the_fermi_level": {"−1.5 to 0 eV": 0.43, "−0.3 to 0 eV": 0.2, "0 to 0.3 eV": 0.23, "0 to 1.5 eV": 0.074}, "shares_at_the_fermi_level_percent": {"O 2p": 71, "Bi 6s": 21, "As 4p": 1, "Bi 6p": 1, "Ga 4p": 1, "the rest": 5}, "states_at_the_fermi_level_per_eV_per_atom_of_its_element": {"Bi 6s": 0.43, "Bi 6p": 0.017, "Ga 4s": 0.004, "Ga 4p": 0.015, "As 4s": 0.007, "As 4p": 0.019, "O 2p": 0.24}}, "ground_state": {"method": "r²SCAN", "program": "our DFT code", "energy_above_hull_meV_per_atom": 91, "magnetic_order": "none"}, "notes_on_the_results": {"notes": ["Energies are from the Fermi level, and states are counted down to −12 eV, or −17 for Bi 6s, Ga 4s and As 4s. A shell may have gaps between its marks, so its centre is a mean and needn't be a level. Weight in a distant band can pull a mark far out, and the centre too.", "Within 1.5 eV of the Fermi level the density of states, per eV and atom and averaged over about 0.1 eV, is highest (1.18) at −1.10 eV. It stays above half of that from −2.73 to −0.98 eV, which reaches beyond those 1.5 eV. Within 1.5 eV of the Fermi level it is lowest (0.000) at the upper end of that range.", "The remaining notes are on the crystal's structure and ground state.", "By the formula's charges, its Bi has a partly filled s shell, so in the real crystal those ions may split into two valences and open a gap. In our tests BaBiO₃, SrBiO₃ and BiO₂ were metals with one Bi site, but had gaps in lower forms with two."]}, "run_times": {"this_property": ["Our DFT code, r²SCAN single point with density of states (18 atoms, 256 k-points, 1,575-point k-mesh for the density of states): 21 s on 16 vCPUs (AMD EPYC)."]}}